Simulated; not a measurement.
{"series": "Permittivity and gap: rutile TiO₂ with 1 Al for Ti and 1 Ta for Ti in 8 formula units, in the lowest arrangement found, as a (hkl) film clamped to the lattice of MoO₂", "what_changes": "the film's plane", "about": "These values are gathered from the members' own records, and the series may have further members that aren't given here. A pair of members is compared in the methods that have both. The methods disagree on it if two put it in opposite orders, each by more than any stated margin, and it's otherwise too close to tell if one is within that margin. Signs are counted likewise. A percentage is null where the mean size is within the margin. Agreement between methods doesn't show that they're right.", "quantities": [{"quantity": "1000 over the static permittivity normal to the film", "methods_and_checks": ["DFT in VASP at 0 K, in small ordered cells, from structures that the learned potential PET-MAD proposed. Each functional has its own relaxations. A ferroelectric cell's permittivity is that of one frozen domain. So a dopant or strain that makes it more polar can lower it here, and yet raise it at room temperature, by bringing the Curie point nearer. No such permittivity has a check against measurements. Of the checks against measurements that bear on such cells, r²SCAN+rVV10 passed 1 and missed 4, as the members' records say. It missed the check of changes with doping and alloying. A doped cell is one arrangement in one shape of cell, either of which can decide the sign of a change. Undoped rutile TiO₂ is much too soft here. Its permittivity in r²SCAN+rVV10 is about 270 along a and 440 along c, against a measured 90 and 167 at room temperature, and 115 and 251 at 4 K (Samara and Peercy). So it probably turns polar too readily with strain or dopants. In PBEsol even the stress-free crystal distorts, by its vibration at (½, ½, ¼), which the real one doesn't."], "members": [{"member": "(101)", "note": "As the cell repeats, its added Al and Ta atoms form endless rows of sites under 4.7 Å apart. By formal charges, its ions' shifts give a polarisation in µC/cm² of 4.9 in r²SCAN+rVV10, 5.8 in PBEsol and 4.6 in the LDA. Its own record lists a doubt.", "r²SCAN+rVV10": 8.1, "PBEsol": 8.1, "LDA": 10.4}, {"member": "(110)", "note": "As the cell repeats, its added Al and Ta atoms form endless rows of sites under 4.7 Å apart. By formal charges, its ions' shifts give a polarisation in µC/cm² of 3 in r²SCAN+rVV10, 3.7 in PBEsol and 3.5 in the LDA. Its own record lists a doubt.", "r²SCAN+rVV10": 12.6, "PBEsol": 8.7, "LDA": 14.2}], "agreement": {"margin": 0.3, "all methods": {"on_each_member's_sign": {"agree": 2, "disagree": 0}, "on_each_pair's_order": {"agree": 1, "disagree": 0}}, "PBEsol against r²SCAN+rVV10": {"on_each_member's_sign": {"agree": 2, "disagree": 0}, "on_each_pair's_order": {"agree": 1, "disagree": 0}, "mean_difference": -1.95, "mean_absolute_difference_as_percent_of_the_mean_size": 18.8, "mean_absolute_difference_in_changes_between_members_as_percent_of_their_mean_size": 86.7}, "LDA against r²SCAN+rVV10": {"on_each_member's_sign": {"agree": 2, "disagree": 0}, "on_each_pair's_order": {"agree": 1, "disagree": 0}, "mean_difference": 1.95, "mean_absolute_difference_as_percent_of_the_mean_size": 18.8, "mean_absolute_difference_in_changes_between_members_as_percent_of_their_mean_size": 15.6}}}, {"quantity": "1000 over the mean static permittivity", "methods_and_checks": ["DFT in VASP at 0 K, in small ordered cells, from structures that the learned potential PET-MAD proposed. Each functional has its own relaxations. A ferroelectric cell's permittivity is that of one frozen domain. So a dopant or strain that makes it more polar can lower it here, and yet raise it at room temperature, by bringing the Curie point nearer. No such permittivity has a check against measurements. Of the checks against measurements that bear on such cells, r²SCAN+rVV10 passed 1 and missed 4, as the members' records say. It missed the check of changes with doping and alloying. A doped cell is one arrangement in one shape of cell, either of which can decide the sign of a change. Undoped rutile TiO₂ is much too soft here. Its permittivity in r²SCAN+rVV10 is about 270 along a and 440 along c, against a measured 90 and 167 at room temperature, and 115 and 251 at 4 K (Samara and Peercy). So it probably turns polar too readily with strain or dopants. In PBEsol even the stress-free crystal distorts, by its vibration at (½, ½, ¼), which the real one doesn't."], "members": [{"member": "(101)", "note": "As the cell repeats, its added Al and Ta atoms form endless rows of sites under 4.7 Å apart. By formal charges, its ions' shifts give a polarisation in µC/cm² of 4.9 in r²SCAN+rVV10, 5.8 in PBEsol and 4.6 in the LDA. Its own record lists a doubt.", "r²SCAN+rVV10": 6.6, "PBEsol": 7.7, "LDA": 8.4}, {"member": "(110)", "note": "As the cell repeats, its added Al and Ta atoms form endless rows of sites under 4.7 Å apart. By formal charges, its ions' shifts give a polarisation in µC/cm² of 3 in r²SCAN+rVV10, 3.7 in PBEsol and 3.5 in the LDA. Its own record lists a doubt.", "r²SCAN+rVV10": 16.7, "PBEsol": 13.2, "LDA": 16.7}], "agreement": {"margin": 0.4, "all methods": {"on_each_member's_sign": {"agree": 2, "disagree": 0}, "on_each_pair's_order": {"agree": 1, "disagree": 0}}, "PBEsol against r²SCAN+rVV10": {"on_each_member's_sign": {"agree": 2, "disagree": 0}, "on_each_pair's_order": {"agree": 1, "disagree": 0}, "mean_difference": -1.2, "mean_absolute_difference_as_percent_of_the_mean_size": 19.7, "mean_absolute_difference_in_changes_between_members_as_percent_of_their_mean_size": 45.5}, "LDA against r²SCAN+rVV10": {"on_each_member's_sign": {"agree": 2, "disagree": 0}, "on_each_pair's_order": {"agree": 1, "disagree": 0}, "mean_difference": 0.9, "mean_absolute_difference_as_percent_of_the_mean_size": 7.7, "mean_absolute_difference_in_changes_between_members_as_percent_of_their_mean_size": 17.8}}}, {"quantity": "the permittivity between fields of ±1 MV/cm normal to the film", "methods_and_checks": ["DFT in VASP at 0 K, in small ordered cells, from structures that the learned potential PET-MAD proposed. Each functional has its own relaxations. Of the checks against measurements that bear on such cells, r²SCAN+rVV10 passed none and missed 1, as the members' records say. A doped cell is one arrangement in one shape of cell, either of which can decide the sign of a change."], "members": [{"member": "(101)", "note": "As the cell repeats, its added Al and Ta atoms form endless rows of sites under 4.7 Å apart. Its own record lists a doubt.", "r²SCAN+rVV10": 98.8, "PBEsol": 106.0, "LDA": 92.6}, {"member": "(110)", "note": "As the cell repeats, its added Al and Ta atoms form endless rows of sites under 4.7 Å apart. Its own record lists a doubt.", "r²SCAN+rVV10": 75.9, "PBEsol": 93.0, "LDA": 68.7}], "agreement": {"margin": 2.8, "all methods": {"on_each_member's_sign": {"agree": 2, "disagree": 0}, "on_each_pair's_order": {"agree": 1, "disagree": 0}}, "PBEsol against r²SCAN+rVV10": {"on_each_member's_sign": {"agree": 2, "disagree": 0}, "on_each_pair's_order": {"agree": 1, "disagree": 0}, "mean_difference": 12.1, "mean_absolute_difference_as_percent_of_the_mean_size": 13.9, "mean_absolute_difference_in_changes_between_members_as_percent_of_their_mean_size": 43.2}, "LDA against r²SCAN+rVV10": {"on_each_member's_sign": {"agree": 2, "disagree": 0}, "on_each_pair's_order": {"agree": 1, "disagree": 0}, "mean_difference": -6.7, "mean_absolute_difference_as_percent_of_the_mean_size": 7.7, "mean_absolute_difference_in_changes_between_members_as_percent_of_their_mean_size": 4.4}}}, {"quantity": "the gap, in eV", "methods_and_checks": ["DFT in VASP at 0 K, in small ordered cells, from structures that the learned potential PET-MAD proposed. Each functional has its own relaxations, but for the hybrids and any G₀W₀, which are on the r²SCAN+rVV10 structures. Of the checks against measurements that bear on such cells, HSE06 passed 1 and missed none, as the members' records say. A doped cell is one arrangement in one shape of cell, either of which can decide the sign of a change."], "members": [{"member": "(101)", "note": "As the cell repeats, its added Al and Ta atoms form endless rows of sites under 4.7 Å apart. Its own record lists a doubt.", "r²SCAN+rVV10": 2.56, "PBEsol": 2.21, "LDA": 2.12, "HSE06": 3.74, "dielectric-dependent hybrid": 3.63}, {"member": "(110)", "note": "As the cell repeats, its added Al and Ta atoms form endless rows of sites under 4.7 Å apart. Its own record lists a doubt.", "r²SCAN+rVV10": 2.53, "PBEsol": 2.13, "LDA": 2.08, "HSE06": 3.7, "dielectric-dependent hybrid": 3.59}], "agreement": {"margin": 0.02, "all methods": {"on_each_member's_sign": {"agree": 2, "disagree": 0}, "on_each_pair's_order": {"agree": 1, "disagree": 0}}, "PBEsol against r²SCAN+rVV10": {"on_each_member's_sign": {"agree": 2, "disagree": 0}, "on_each_pair's_order": {"agree": 1, "disagree": 0}, "mean_difference": -0.375, "mean_absolute_difference_as_percent_of_the_mean_size": 14.7, "mean_absolute_difference_in_changes_between_members_as_percent_of_their_mean_size": 166.7}, "LDA against r²SCAN+rVV10": {"on_each_member's_sign": {"agree": 2, "disagree": 0}, "on_each_pair's_order": {"agree": 1, "disagree": 0}, "mean_difference": -0.445, "mean_absolute_difference_as_percent_of_the_mean_size": 17.5, "mean_absolute_difference_in_changes_between_members_as_percent_of_their_mean_size": 33.3}, "HSE06 against r²SCAN+rVV10": {"on_each_member's_sign": {"agree": 2, "disagree": 0}, "on_each_pair's_order": {"agree": 1, "disagree": 0}, "mean_difference": 1.18, "mean_absolute_difference_as_percent_of_the_mean_size": 46.2, "mean_absolute_difference_in_changes_between_members_as_percent_of_their_mean_size": 33.3}, "dielectric-dependent hybrid against r²SCAN+rVV10": {"on_each_member's_sign": {"agree": 2, "disagree": 0}, "on_each_pair's_order": {"agree": 1, "disagree": 0}, "mean_difference": 1.06, "mean_absolute_difference_as_percent_of_the_mean_size": 41.8, "mean_absolute_difference_in_changes_between_members_as_percent_of_their_mean_size": 33.3}}}]}